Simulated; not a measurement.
{"fragment": "RuF3", "formula": "RuF3", "covered_by": "CH3*, 6 in the cell, or 5.6 a nm²", "face": "RuAl(100)", "about": "Part of a network of reactions for the thermal atomic layer deposition of RuAl on itself. The slab was cut from the crystal at rev-vdW-DF2's lattice (a = 2.993 Å), and is 8.8 Å thick, with its lowest 57% of atoms held and Al outermost. In rev-vdW-DF2 it had the lowest surface energy of 8 endings of 5 low-index faces that aren't polar, each in its smallest cell, at chemical potentials midway between those of the film's equilibria with its two neighbouring solids. In rev-vdW-DF2's tests of this slab with Cl, CO and an adatom, a finer k-mesh than the energies' moved an energy of adsorption by up to 0.02 eV (0.9%), a wider cell (where the site was the same) by 0.02 eV (0.9%), and more held layers by 0.02 eV (1.2%), where the percentages are of those energies' mean size.", "method": "Plane-wave PAW DFT in our DFT code. rev-vdW-DF2 made the structures and vibrations, from starts that learned potentials proposed, and r²SCAN+rVV10, optB88-vdW and RPBE are single points on those structures. optB88-vdW is close kin to rev-vdW-DF2, so their agreement shows little. RPBE has no dispersion, so it binds large fragments too weakly, to the slab and to each other. A star marks what is adsorbed. Energies are electronic, with no zero-point energy unless they say so. PET-MAD ran with D3 dispersion. The slab is Al48Ru36, with its lowest 48 atoms held, in a cell of 1.07 nm² by 25 Å, with a dipole correction. Its k-mesh is 2×2 shifted for structures and 3×3 for energies, which are extrapolated from a Gaussian smearing of 0.2 eV. Each energy had a search for lower electronic states. rev-vdW-DF2's also tested for a magnet, and the other methods have spin only where it found one. In a bond or a structure the slab's atoms are marked (s) and the layer's (l), and z is from the slab's highest atom under the layer alone. Atoms count as bonded within 1.22 times the sum of their covalent radii plus 0.1 Å, and hollows of different stacking aren't told apart. Wavenumbers are with the slab held still, so by the reduced mass the stretch of a bond to one of its atoms is too low, by up to about half where that atom is much the lighter. The layer is held still too, so the stretch of a heavy atom's bond to one of its light atoms can be several times too low. The layer's copies are spectators, and whatever the equation names is added to them. Every structure has that same count, which stay whole on the slab but are arranged anew, and its energy is taken against the layer alone, as its own search arranged it, which needn't be the lowest way. What is added can squeeze the spectators into the rest of a small cell, which can cost more than on a wide face at this coverage. Only a metal atom that is added, bare or in a complex, may bond to spectators, and not if one of its ligands is their like. Any other bond to one counts as another species, and so as another step. Whether such a layer would form, or last at a process's temperature, isn't tested here.", "the_layer_alone_in_rev-vdW-DF2": {"copies_by_their_bonds": {"C to 1 Al": 6}}, "known_errors": ["Against 9 binding energies of H, O and small molecules on Ru, Rh and Ir, derived from measurements, the mean absolute error was 0.33 eV (29% of the mean size) in rev-vdW-DF2, 0.49 (43%) in r²SCAN+rVV10, 0.33 (29%) in optB88-vdW and 0.29 (25%) in RPBE. In rev-vdW-DF2, all of them were too strong. RPBE's error is mostly that of NH₃ and two alkanes, which it binds too weakly or not at all. In rev-vdW-DF2, 7 differences between them of over 0.2 eV (0.61 on average) were 25% off, and 100% had the right sign. So rev-vdW-DF2 missed our pass mark (0.2 eV and 25%, with differences under 50% off and 85% right in sign). Trends between faces are barely tested. No measured case had a halogen, a precursor or a large ligand, or was on Mo or a compound.", "In all 26 whole reactions that were checked against tabulated enthalpies (of metal halides, carbonyls and RuO₄), all four methods put the way from the gaseous precursor to the film too far uphill, by a mean 1.6 to 1.9 eV a molecule (47% to 57% of the mean size). Their spread doesn't show this error, and how it's shared among the steps is unknown.", "That check is of clean faces. Among spectators only two values were checked, water's binding among O on Ru and CO's barrier to burning among O on Rh (with 0.44 of a layer, against the measured 0.5), and the mean absolute error was 0.18 eV (20% of the mean size) in rev-vdW-DF2, 0.33 (37%) in r²SCAN+rVV10, 0.18 (21%) in optB88-vdW and 0.27 (30%) in RPBE. These are too few for a pass.", "A lower arrangement may exist. A fragment that is no step's reactant has seldom had such a start.", "Of 161 random states and tops on covered faces, a search twice as long from another seed found one lower by over 0.1 eV for 29 (18%), by 1.12 eV at most, and only a higher one for 25. It found one for 1 of the 2 that had none.", "In 14 random cases with no spin in the narrower cells, VASP's r²SCAN+rVV10 gave the saddles' heights over their two ends within 0.008 eV of this program's on average (1.0% of their mean size), and 0.04 eV at worst."], "search": "The learned potential PET-MAD relaxed 56 starts, and then 32 changes to the lowest. Some were set aside, as it broke up (9 starts). Another learned potential relaxed the lowest again. DFT relaxed 3 of the proposed structures.", "reaction": "RuF3(g) → RuF3*", "its_energy_eV": {"covered": {"rev-vdW-DF2": -6.97, "r²SCAN+rVV10": -7.17, "optB88-vdW": -7.05, "RPBE": -5.31, "range": "1.86 eV, 28% of their mean size (0.20 eV without RPBE)", "signs": "agree"}}, "in_rev-vdW-DF2": {"bonded": "Ru to 4 Al and 1 Ru; F to 1 Al (×3); Ru to a spectator's C", "bonds_to_the_slab_Å": {"Ru1–Al(s)": [2.45, 2.67, 2.77, 2.91], "Ru1–Ru(s)": [3.01], "F2–Al(s)": [1.78], "F3–Al(s)": [1.78], "F4–Al(s)": [1.75]}, "own_bonds_Å": {"Ru1–F2": 2.11, "Ru1–F3": 2.09, "Ru1–F4": 2.21}, "bader_charge_e": -2.29, "bader_charges_e": {"Ru1": 0.18, "F2": -0.81, "F3": -0.81, "F4": -0.85}, "work_function_eV": {"the_layer_alone": 4.9, "with_it": 5.03}, "to_the_nearest_spectators_Å": ["Ru1–C(l) 2.09", "F3–H(l) 2.28", "F2–H(l) 2.49"], "structure_Å": "Ru1 0.00 0.00 1.46; F2 0.62 -2.01 1.60; F3 -0.29 2.07 1.58; F4 2.12 0.60 1.55; Ru(s) 0.22 0.12 -1.54; Al(s) -0.26 2.22 -0.19; Al(s) 2.32 0.58 -0.19; Al(s) -1.85 -0.29 -0.12; Al(s) 0.66 -1.99 -0.19; C(l) -1.86 -0.62 2.18; H(l) -1.71 3.66 2.40; H(l) -0.63 -3.96 2.51"}, "notes": ["So that value says nothing of the layer's effect, and isn't given."], "run_times": ["a search for a fragment's layers with the learned potential PET-MAD (140 atoms): 3,608 s on 16 vCPUs (AMD EPYC).", "anneals by molecular dynamics, and relaxations with a learned potential, and not DFT (108 atoms): 121 s on one shared H100.", "relaxations with a learned potential, and not DFT, 2 runs (108 to 112 atoms): 1 s each on one shared H100.", "rev-vdW-DF2 relaxation of a slab in our DFT code, 8 runs (108 to 112 atoms): 53 to 713 s each on 16 vCPUs (AMD EPYC, Intel Xeon).", "rev-vdW-DF2 single point on a slab in our DFT code, with a search for lower electronic states, 3 runs (108 to 112 atoms): 84 to 449 s each on 16 vCPUs (AMD EPYC, Intel Xeon).", "a search for a fragment's poses with the learned potential PET-MAD (88 atoms): 507 s on 16 vCPUs (Intel Xeon).", "a search for a fragment's poses among spectators with the learned potential PET-MAD (112 atoms): 558 s on 16 vCPUs (AMD EPYC).", "r²SCAN+rVV10 single point on a slab in our DFT code, with a search for lower electronic states, 2 runs (108 to 112 atoms): 163 to 183 s each on 16 vCPUs (AMD EPYC).", "optB88-vdW single point on a slab in our DFT code, with a search for lower electronic states, 2 runs (108 to 112 atoms): 47 to 116 s each on 16 vCPUs (AMD EPYC).", "RPBE single point on a slab in our DFT code, with a search for lower electronic states, 2 runs (108 to 112 atoms): 37 to 38 s each on 16 vCPUs (AMD EPYC).", "rev-vdW-DF2 force constants of an adsorbate by finite differences in our DFT code (112 atoms): 802 s on 16 vCPUs (Intel Xeon)."]}